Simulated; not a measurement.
{"formula": "Au2AlSn2", "space_group": "Cmc2_1", "property": "Mössbauer parameters", "of": {"nucleus": "197Au"}, "method": {"name": "r²SCAN", "program": "dft", "known_error": "Those of linear gold(I) were 11 to 38% too small, and those of square-planar gold(III) up to 1.9 mm/s off, most of all where the measured one is near zero."}, "notes": ["Spin–orbit coupling is left out, which can move the gradients at and beside Au and Sn. In our tests it moved some heavy elements' by next to nothing, and Bi's in Bi₂Se₃ by over half.", "The line was fitted to shifts from −1.47 to +2.45 mm/s, so one outside that range may be further off."], "structure": {"cell": {"a": 4.297, "b": 13.092, "c": 8.512}, "sites": [["Au", "4a", 0, 0.0537, 0], ["Au", "4a", 0, 0.2561, 0.0965], ["Al", "4a", 0, 0.3576, 0.6101], ["Sn", "4a", 0, 0.1228, 0.6909], ["Sn", "4a", 0, 0.4334, 0.916]], "relaxed_in": "r²SCAN", "starting_structure": "a calculated one from the Alexandria database"}, "values": {"sites": {"Au1": {"isomer_shift_mm_per_s": null, "quadrupole_splitting_mm_per_s": 1.36, "Vzz_1e21_V_per_m2": 11.7, "asymmetry": 0.76, "Vzz_axis": "towards a neighbouring Sn"}, "Au2": {"isomer_shift_mm_per_s": null, "quadrupole_splitting_mm_per_s": 3.79, "Vzz_1e21_V_per_m2": 34.7, "asymmetry": 0.43, "Vzz_axis": "at 84° to its shortest bond (to Al)"}}}, "ground_state": {"method": "r²SCAN", "program": "dft", "energy_above_hull_meV_per_atom": 83, "magnetic_order": "none"}, "notes_on_the_results": {"notes": ["The parameters are for atoms at rest. Velocities are for the γ ray of 77.3 keV. The splitting has the sign of eQVzz, for the ground level's tabulated quadrupole moment Q of +547 mb (Stone, IAEA, INDC(NDS)-0833, 2021). A site's number counts its element's sites in the structure's order.", "At Au1 the isomer shift comes out as +3.55 mm/s.", "At Au2 the isomer shift comes out as +3.80 mm/s.", "By Löwdin's projections in the DFT code, Au1's d orbitals hold 9.58 electrons, and dxy + dx²−y² − (dxz + dyz)/2 − dz² is −0.05, with z along the axis of Vzz; Au2's d orbitals hold 9.63 electrons, and dxy + dx²−y² − (dxz + dyz)/2 − dz² is −0.13, with z along the axis of Vzz. These counts move charge from anions to cations, so they compare only between sites with like neighbours, and to about 0.03 electron. A positive imbalance makes Vzz more positive, but uneven p orbitals, which aren't counted, often outweigh it.", "The isomer shift is against a source in Pt, from the density at the nucleus by a straight line that is fitted to the measured shifts of 12 sites. It misses those by nearly a fifth of their range, so the shift isn't given as a value."]}, "run_times": {"this_property": ["r²SCAN single point with electric field gradients (10 atoms, 1,600 k-points): 2.6 min on 4 vCPUs (Intel Xeon).", "r²SCAN single point with electric field gradients on a coarser k-mesh as a check (10 atoms, 750 k-points): 2.7 min on 4 vCPUs (Intel Xeon).", "r²SCAN single point (10 atoms, 400 k-points): 86 s on 4 vCPUs (Intel Xeon).", "Together these used 27 vCPU-minutes."]}}